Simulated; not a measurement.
{"formula": "TbRh2Si2", "space_group": "I4/mmm", "property": "optical response and colour of a metal", "method": {"name": "r²SCAN", "program": "our DFT code", "known_error": "In our tests on 21 metals, its reflectance near 633 nm missed the measured one by 4 percentage points in the median, but by 19 to 28 in copper, TiN and AuAl₂, and in an earlier test by 38 in VN."}, "notes": ["The spectrum is that of independent particles, without local fields or spin–orbit coupling. The free electrons' damping isn't calculated, but taken as 0.1 eV. The transitions between bands are smeared by 0.1 eV, and their lifetimes, which would smooth peaks and dips, are left out.", "A reflectance is a flat surface's at normal incidence, and the colour is that of its mirror reflection in daylight. They and ε are means over polarisations. The film is free-standing and has that mean ε, and the sunlight is AM1.5G. The sphere is far smaller than the wavelength, and a value for a range is a mean over photon energy.", "The 4f electrons of Tb are held in the core, so every transition from or to them is missing.", "The lowest plasmon is taken as the first energy at which ε₁ rises through zero with an ε₂ under 2, or under 5 if that zero is sharp. The strongest peak of energy loss can lie far higher. Over 8 eV ε₁ often grazes zero, so the plasmon can be many eV wide, and another zero could have counted. Its energy hasn't been tested against measurement.", "The remaining notes are on the crystal's structure and ground state.", "Tb is calculated as trivalent, with its 4f electrons held in the core, so their moment and levels are left out. Its PAW file is pslibrary's, regenerated with an added f projector that was set by agreement with VASP."], "structure": {"cell": {"a": 4.041, "c": 9.962}, "sites": [["Tb", "2a", 0, 0, 0], ["Rh", "4d", 0, 0.5, 0.25], ["Si", "4e", 0, 0, 0.3774]], "relaxed_in": "r²SCAN", "starting_structure": "a measured one from the Crystallography Open Database"}, "values": {"unscreened_plasma_energy_of_free_electrons_eV": 4.36, "least_unscreened_plasma_energy_over_polarisations_eV": 3.75, "polarisation_of_plasmon_and_onset": "along c", "lowest_plasmon_eV": 16.96, "interband_onset_eV": null, "reflectance_percent": {"450 nm": 40, "550 nm": 55, "633 nm": 56, "650 nm": 58}, "permittivity_at_633_nm": {"ε1": -2.5, "ε2": 17}, "interband_ε2": {"0.5 eV": 44, "0.75 eV": 38, "1 eV": 36, "1.25 eV": 24, "1.5 eV": 22, "2 eV": 17, "3 eV": 9.6, "5 eV": 6.9}, "plasmonic_quality_−ε1/ε2_at_633_nm": 0.14, "colour_CIELAB": {"L*": 79, "a*": -5, "b*": 13, "C*": 14}, "sunlight_absorbed_by_an_opaque_piece_percent": 42, "daylight_through_a_10_nm_film_percent": 30, "width_of_hyperbolic_range_eV": 0.0, "absorption_of_a_small_sphere_in_water_um2_per_um3": {"400 to 700 nm": 22, "700 to 1350 nm": 4.8}, "mean_interband_ε2_from_800_to_2500_nm": 32}, "ground_state": {"method": "r²SCAN", "program": "our DFT code", "energy_above_hull_meV_per_atom": 0, "magnetic_order_without_4f_moments": "none"}, "notes_on_the_results": {"notes": ["The free electrons' plasma energy is 4.36 eV (3.8 across c and 5.4 along c). The plasmon is given for light polarised along c, where the crystal conducts best. That polarisation's ε₁ first rises through zero at 2.78 eV, but with an ε₂ of 4.2 that is too damped to count as a plasmon. With such a loss a zero counts only if its width is under a fifth of its energy, and this one's width is 0.63 eV. The lowest zero that is sharp, or has little loss, is the plasmon at 16.96 eV.", "For light polarised along c, the ε₂ of the transitions between bands is already over 1 at 0.3 eV, the lowest energy that is looked at, so no onset is given. A clear window, in which it stays under 1 just above the plasmon, is looked for only where the plasmon lies under 5 eV.", "At 633 nm, depending on the polarisation, it reflects 55% across c and 59% along c, a contrast of 4 points.", "Between 0.5 and 5 eV, a small sphere of it in water absorbs with its most prominent peak at 2.60 eV, where its cross-section for each volume is 35 μm² per μm³ and ε is −3.0 + 4.4i for the polarisation that absorbs most. By 5 eV that cross-section has risen further, to 51. The sphere's plasmon needs ε₁ near −3.5 and a small ε₂.", "From 0.67 eV to 1.89 eV, ε₁ is negative for one polarisation and positive for another, and that is the widest of several such stretches. But to count as hyperbolic it has to be larger in size than ε₂ in both, and no such range is 0.05 eV wide. Within that stretch it comes nearest at 0.88 eV, where ε is 12 + 32i across c and −46 + 62i along c."]}, "run_times": {"this_property": ["Our DFT code, r²SCAN single point with independent-particle optics (5 atoms, 864 k-points, 40 empty bands): 2.6 min on 4 vCPUs (AMD EPYC)."]}}